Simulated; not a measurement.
{"formula": "LiPbLuSe3", "space_group": "C2/m", "property": "Bader charges", "method": {"name": "r²SCAN, with Bader's analysis of the density", "program": "our DFT code", "known_error": "In our tests on over 100 crystals, our DFT code's and VASP's mean charges of an element differed by 0.01 e in the median, and by about 0.3 e at most, in perchlorates, where our DFT code's match a calculation with all the electrons."}, "notes": ["Sites are numbered by element in the order of the structure's list, and are given only where an element's atoms differ by 0.05 e or more.", "A Bader charge is not an oxidation state: in a salt it's usually smaller, and in an alloy it also counts how the atoms share the space.", "Our own script averages the atoms' charges, and gives any maximum of the density on a bond between two like atoms of a non-metal or metalloid to those atoms.", "The values leave out spin–orbit coupling.", "The remaining notes are on the crystal's structure and ground state.", "Without spin–orbit coupling, the gap in r²SCAN of a compound of Pb, Bi or Po can be far wider than the real one, as it is in PbTe and Bi₂Te₃.", "With spin–orbit coupling a gap in r²SCAN is usually too narrow, so it needn't be nearer the real one than the gap without."], "structure": {"cell": {"a": 17.474, "b": 4.035, "c": 8.635, "beta": 103.85}, "sites": [["Li", "4i", 0.0052, 0, 0.6984], ["Pb", "4i", 0.3661, 0, 0.9374], ["Lu", "4i", 0.335, 0, 0.4159], ["Se", "2a", 0, 0, 0], ["Se", "2d", 0, 0.5, 0.5], ["Se", "4i", 0.1691, 0, 0.3589], ["Se", "4i", 0.1737, 0, 0.8103]], "relaxed_in": "r²SCAN", "starting_structure": "a calculated one from the Open Quantum Materials Database"}, "values": {"mean_charges_e": {"Li": 0.89, "Pb": 1.04, "Lu": 1.92, "Se": -1.29}, "charges_of_unlike_sites_e": {"Se1": -1.15, "Se2": -1.53, "Se3": -1.28, "Se4": -1.23}, "mean_basin_volumes_Å3": {"Li": 4.0, "Pb": 25.4, "Lu": 14.6, "Se": 34.6}}, "ground_state": {"method": "r²SCAN", "program": "our DFT code", "energy_above_hull_meV_per_atom": 50, "magnetic_order": "none"}, "run_times": {"this_property": ["Our DFT code, r²SCAN single point with Bader charges (12 atoms, 162 k-points): 53 s on 4 vCPUs (Intel Xeon)."]}}